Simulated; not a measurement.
{"formula": "Rh2PdPt3", "space_group": "P4/mmm", "property": "magnetocrystalline anisotropy and orbital moments", "method": {"name": "r²SCAN with spin–orbit coupling, in the projected form, by second variation, summed by tetrahedra", "program": "dft", "known_error": "On 20 ferromagnetic metals in our tests, given their measured structures and orders, it had the measured easy direction for 16 and the anisotropy constant within a factor of two for 10, but another order can reverse its sign. r²SCAN has no unique form for spins that can tilt. On 60 random magnets with small cells, in the DFT code but with smearing, older PAW data and coarser k-meshes, the spin–orbit part in its multicollinear form, which we trust less, differed from the projected form's by a median of 21%, and had the other sign for 6. In the projected form, second variation came within 10% of self-consistent runs for 56 of the 58 of those that had both."}, "notes": ["With so heavy an element, second variation can be a third off a self-consistent result.", "The anisotropy is for 0 K, and includes the dipolar energy. We haven't tested the orbital moments against measurements.", "An element's sites are numbered as they come in the structure.", "The remaining notes are on the crystal's structure and ground state.", "The magnetic orders were compared without spin–orbit coupling, which is strong on Rh, and can change which is lowest.", "r²SCAN can give a metal moments that are too large, or that the real one lacks, and can choose the wrong order."], "caution": "The crystal's structure or ground state is in some doubt; see the notes after the results.", "values": {"anisotropy_constant_MJ_per_m3": 3.94, "anisotropy_energy_meV_per_magnetic_atom": 1.1, "easy_axis": "c", "direction_is_clear_of_the_k_point_error": true, "orbital_moments_μB": {"spins along c": {"Rh": 0.025, "Pt2": 0.065}, "spins along a": {"Rh": 0.027, "Pt2": 0.083}}}, "structure": {"cell": {"a": 2.744, "c": 11.75}, "sites": [["Rh", "2g", 0, 0, 0.3352], ["Pd", "1a", 0, 0, 0], ["Pt", "1d", 0.5, 0.5, 0.5], ["Pt", "2h", 0.5, 0.5, 0.1719]], "relaxed_in": "r²SCAN", "starting_structure": "a calculated one from the Alexandria database"}, "ground_state": {"method": "r²SCAN", "program": "dft", "energy_above_hull_meV_per_atom": 2, "magnetic_order": "antiferromagnetic", "kind_of_order_is_decided_in_this_method": false}, "notes_on_the_results": {"notes": ["In the calculated order, spins are parallel out to 2.74 Å, and opposed in 1/5 of the Rh–Rh pairs at 3.88 Å and in all at 4.75 Å. The real crystal's pattern can be another.", "Spin–orbit coupling is added to the collinear state by second variation. In r²SCAN the spin moments within atomic spheres are Rh ±0.78, Pt2 ±0.30 μB. The magnetic atoms are taken to be those of Rh.", "The easy axis is c. Spins at right angles to it, along a, cost 1.09 meV per magnetic atom more, so K = 3.94 MJ/m³, to within about 0.15 from the k-points and how they are summed.", "In meV per magnetic atom, the energy along a less that along c is made of +1.06 from spin–orbit coupling in second variation with smearing, +0.04 from removing the smearing and −0.01 from the dipolar fields between the atoms (without a sample's shape). Half the change in each element's spin–orbit energy is Rh −0.24, Pd −0.10, Pt +1.24. That splits what two elements cause together equally between them, and would add up to the first part if second order were exact.", "Orbital moments are means over a site's atoms, projected on orthogonalised (Löwdin) atomic orbitals, in second variation, and positive where parallel to the atom's spin.", "The dipolar part is summed over the spin density of the run without spin–orbit coupling. It leaves out each atom's field on itself, taking an atom to be all the points that lie nearest to it.", "In its projected form, r²SCAN sees the spin density only along the direction that is being tested, so a tilt of the spins away from that direction has no exchange field.", "The finest k-mesh has 10,800 points. The directions' energies are summed on it by tetrahedra, which have no smearing but converge more slowly with the k-mesh. The density, the spin and orbital moments and the elements' shares have a Gaussian smearing of 0.1 eV. The PAW data and the cutoff, of 627 eV, are the defaults of the DFT code.", "The remaining notes are on the crystal's structure and ground state.", "The magnetic order is undecided, since the lowest states are too close to rank with confidence."]}, "run_times": {"this_property": ["r²SCAN single point (6 atoms, 400 k-points, spin-polarised): 61 s on 4 vCPUs (Intel Xeon).", "NumPy and SciPy, dipolar sum over the spin density: 5 s on 4 vCPUs (Intel Xeon).", "r²SCAN single point with force-theorem magnetic anisotropy, continued from the converged state, 2 runs (6 atoms, 400 k-points, spin-polarised): 6.7 min (3,200-point k-mesh for the non-self-consistent bands) and 17 min (10,800-point k-mesh for the non-self-consistent bands) on 4 vCPUs (Intel Xeon).", "Together these used 98 vCPU-minutes."]}}